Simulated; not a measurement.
{"formula": "SmScO3", "space_group": "Pnma", "property": "large polarons", "method": {"name": "r²SCAN, by Fröhlich's model and Feynman's solution of it, from the band masses, the Born charges and the vibrations at Γ", "program": "our DFT code", "known_error": "In our tests on six simple semiconductors and halides, the electrons' coupling lay within 20% of the value that follows from measurements in five (listed by Devreese, arXiv:cond-mat/0004497) and was half of it in CuCl (whose measured phonon we took from memory), and holes, edges of d or f bands and compounds of Pb, Bi or Po weren't tested; none of those tests used our PAW files with 4f in the core."}, "notes": ["With 4f held in the core, the band edges are those of the other electrons, and the real crystal may have a 4f level between them.", "Masses are in electron masses, at the polar phonons' energy from each band edge, and α is the Fröhlich coupling. The model leaves out short-range forces, which can trap a carrier whatever its α.", "The remaining notes are on the crystal's structure and ground state.", "Sm is calculated as trivalent, with its 4f electrons held in the core, so their moment and levels are left out. Its PAW file is pslibrary's, regenerated with an added f projector that was set by agreement with VASP.", "Sm's empty 4f level may really lie below the conduction band, and narrow the gap.", "The gap in r²SCAN is usually too narrow, unless a real 4f level lies inside it."], "caution": "The crystal's structure or ground state is in some doubt; see the notes after the results.", "structure": {"cell": {"a": 5.774, "b": 7.966, "c": 5.513}, "sites": [["Sm", "4c", 0.0603, 0.25, 0.4825], ["Sc", "4a", 0, 0, 0], ["O", "4c", 0.4542, 0.25, 0.6167], ["O", "8d", 0.1971, 0.5612, 0.6952]], "relaxed_in": "r²SCAN", "starting_structure": "a measured one from the Crystallography Open Database"}, "values": {"electron_frohlich_coupling": 4.15, "electron_polaron_binding_meV": 314, "electron_polaron_mass_m_e": 8.4, "hole_frohlich_coupling": 3.51, "hole_polaron_binding_meV": 264, "hole_polaron_mass_m_e": null, "mean_longitudinal_polar_phonon_meV": 71}, "ground_state": {"method": "r²SCAN", "program": "our DFT code", "energy_above_hull_meV_per_atom": 0, "magnetic_order_without_4f_moments": "none"}, "notes_on_the_results": {"notes": ["ε∞ is 4.47 and ε₀ is 23.9, and 1/ε∞ − 1/ε₀, as a mean over directions, is 0.182. The longitudinal polar modes that screen most lie between 42 and 83 meV.", "Electrons, at Γ: the conductivity mass is 2.4, and α uses ⟨√m⟩² = 2.7. Summed over the polar modes, α is 4.15, and with a mean phonon of 71 meV the length √(ħ/2mω) is 4.5 Å. The polaron is bound by 314 meV, and its mass is 8.4. With the band's anisotropy, the coupling adds to the polaron's mass, to first order, as α = 5.29 would in a round band. By direction and band, the masses run from about 1.2 to 7.3 or more, so one mass stands for them only roughly. So heavy a carrier, with so short a length, may really be a small polaron, which this model doesn't describe.", "Holes, at Γ: the conductivity mass is 2.1, and α uses ⟨√m⟩² = 1.9. Summed over the polar modes, α is 3.51, and with a mean phonon of 71 meV the length √(ħ/2mω) is 5.3 Å. The polaron is bound by 264 meV, and its mass is 6.3. With the band's anisotropy, the coupling adds to the polaron's mass, to first order, as α = 4.92 would in a round band. By direction and band, the masses run from about 0.53 to 4.7 or more, so one mass stands for them only roughly. So heavy a carrier, with so short a length, may really be a small polaron, which this model doesn't describe. The band is no ellipsoid, and by a rough estimate its warping could change the polaron's mass by over a fifth. So the polaron's mass counts as no value.", "Each band within 0.12 eV of an edge is calculated out to 0.4 Å⁻¹ from it, and interpolated smoothly between the calculated directions. The conductivity mass is from the carriers' mean squared speed in those bands, by Boltzmann's weights. Their kT is set to two fifths of the phonons' energy, so that a parabolic band's current would be carried at that energy.", "For the coupling and the range of masses, a band is taken as a parabola in each direction, which understates α and the polaron's mass where it flattens further out. Where it doesn't reach the phonons' energy, the parabola is fitted where it comes nearest to that, and is rough. In the coupling, a split-off band counts by its Boltzmann factor at 300 K, or is left out if it's over 0.04 eV away and flat in some direction. A polaron's mass is the conductivity mass times the factor that Feynman's whole solution gives for the ellipsoid that best fits its band.", "The remaining notes are on the crystal's structure and ground state.", "Learned potentials relaxed some other structures of this formula and put them higher, and DFT didn't calculate them, so one may still be lower."]}, "run_times": {"this_property": ["Our DFT code, r²SCAN DFPT Γ-point phonons, permittivity and Born charges with their ground state (20 atoms, 36 k-points, 144-point k-mesh for the field's response in a reduced basis): 21 min on 4 vCPUs (Intel Xeon 6975P-C).", "Our DFT code, r²SCAN single point with band energies (20 atoms, 36 k-points, bands at 56 k-points): 9 s on 16 vCPUs (AMD EPYC).", "Together these used 87 vCPU-minutes."]}}